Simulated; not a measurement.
{"formula": "MgCd3Te4", "space_group": "Amm2", "property": "point defect", "of": {"defect": "Te vacancy", "site": ["Te", "2b", 0.5, 0, 0.6239]}, "method": {"name": "r²SCAN+rVV10 supercell at one k-point, searched from several starting structures in PBEsol, corrected for its size, and set against HSE06's band edges", "program": "VASP 6.6.1, with our DFT code for the band edges and the permittivity, and pydefect 0.10.1 for the correction", "known_error": "Seven anion vacancies' levels were 0.6 eV from measured ones on average; formation energies were 0.5 eV off for Schottky and Frenkel pairs, nearly all in halides, and a like calculation of neutral oxygen vacancies was 0.8 eV off."}, "notes": ["The remaining notes are on the crystal's structure and ground state.", "The gap in r²SCAN+rVV10 is typically 20 to 30% too narrow, by our tests.", "With spin–orbit coupling a gap in r²SCAN+rVV10 is usually too narrow, so it needn't be nearer the real one than the gap without."], "caution": "Some of these results are doubtful; see the notes after them.", "structure": {"cell": {"a": 4.596, "b": 9.184, "c": 12.992}, "sites": [["Mg", "2a", 0, 0, 0], ["Cd", "2a", 0, 0, 0.498], ["Cd", "4e", 0.5, 0.2488, 0.249], ["Te", "2b", 0.5, 0, 0.1212], ["Te", "2b", 0.5, 0, 0.6239], ["Te", "4d", 0, 0.247, 0.8752]], "relaxed_in": "r²SCAN+rVV10", "starting_structure": "a calculated one, made by putting other elements into a structure from the Materials Project or the Crystallography Open Database and relaxing it with the learned potential PET-OMat"}, "values": {"host_band_gap_eV": 1.92, "stable_charges": [2, 0], "further_charges_may_be_stable": true, "transition_levels": [{"charges": "+2/0", "above_valence_band_eV": 0.92, "below_conduction_band_eV": 1.0}], "formation_energy_with_fermi_level_at_valence_band_top_eV": {"+2": 0.0, "0": 1.83}, "formation_energy_with_fermi_level_in_mid_gap_eV": 1.83, "growth_for_these_energies": {"favours_the_defect": "most", "chemical_potentials_from_elements_at_0_K_eV": {"Te": -1.03}, "in_equilibrium_with": ["elemental Cd", "solid MgTe from the Materials Project"]}, "opposite_growth": {"chemical_potentials_from_elements_at_0_K_eV": {"Te": -0.09}, "in_equilibrium_with": ["solid CdTe from the Materials Project", "solid MgTe₂ from the Materials Project"], "adds_to_formation_energy_eV": 0.94}}, "ground_state": {"method": "r²SCAN+rVV10", "program": "our DFT code", "energy_above_hull_meV_per_atom": 2, "magnetic_order": "none"}, "notes_on_the_results": {"notes": ["Charges from +2 to 0 were calculated, in a supercell of 48 atoms whose images lie 12.2 Å apart. There, at one mean-value k-point, away from Γ, VASP relaxed nine defect structures with PBEsol, and then, with r²SCAN+rVV10, the best at each charge that the defect held. A relaxation stops, often at its first step in the second functional, once it is predicted to gain under 4 meV more in the first or 8 meV in the second, and that gain is counted. One that runs out of steps may have up to 50 meV left. The size correction (after Kumagai and Oba) uses a static permittivity of 9.5. Of three sites it is on the one that is lowest at a charge of +2, by 0.16 and 0.34 eV in PBEsol. Its other charges were started only there, and on another site its levels may differ.", "Aligned by the mean electrostatic potential, HSE06's valence-band top lies 0.23 eV below r²SCAN+rVV10's, and its conduction-band bottom 0.16 eV above r²SCAN+rVV10's, whose gap is 1.52 eV with the supercell's settings. These values leave out spin–orbit coupling, which narrows the ground state's gap by 0.25 eV. Unless it is said below, a deep level stays put while those edges move, so its depth changes by that edge's shift.", "The level (+2/0) takes more than one electron at once (negative U), and there the charge +1 lies 0.40 eV higher with its electron self-trapped (and its self-interaction taken out).", "At a charge of +2, its 4 nearest Cd (at first 2.82 Å away) move about 0.7 Å outwards. At a charge of 0, its 4 nearest Cd (at first 2.82 Å away) move by up to 0.6 Å outwards and 0.8 Å inwards.", "These energies put the crystal 2 meV per atom above its competing phases of other formulas, which is within the functional's error, so it is taken as level with them, which narrows the chemical potentials' range or fixes them.", "The following capture's numbers are only for information, and aren't settled, since one of its two states is never stable. At a charge of +1 the defect can capture a hole from the valence-band top, which frees 1.32 eV. The atoms then move, by 14.3 amu^½ Å in mass-weighted distance, and give 0.95 eV to phonons, so the emission peaks at 0.37 eV. Of that relaxation, 0.07 eV is the correction for the cell's size, mostly for the ions' polarisation beyond it. The motion and its forces are only those within the cell. By the forces that set off that motion, the phonons' mean energy is 9 meV, and so the Huang–Rhys factor is 102. That makes the band 0.22 eV wide at half its height in the cold, and 0.53 eV at 300 K. The two states' parabolas cross 0.04 eV up, which is the classical barrier to capture without light. Any error in HSE06's gap passes into these energies. This capture is at the level (+2/+1), 1.32 eV above the valence-band top and 0.60 eV below the conduction-band bottom. That isn't among the levels above, since the state at a charge of +1 misses being stable by 0.40 eV where it comes nearest. In that state the electron traps itself. 40% of its orbital is on one Cd, with 30% in all on three Te nearby. The Cd's 3 bonds to Te, of 2.75 Å, lengthen by 0.18 Å. The Cd moves 1.18 Å relative to those neighbours.", "No run was made at a negative charge, since the search stops where PBEsol shows no level of the defect's own for more electrons, so such a state isn't ruled out.", "A separate search, for the crystal's doping limits, found this defect lower, with a formation energy at the valence-band top of 5.27 eV at a charge of −2, though perhaps on another site. So a stable charge or a level may be missing or wrong here.", "With the Fermi level at the valence-band top, the formation energy is 1.31 eV at a charge of +1. By these runs that charge is never stable."]}, "run_times": {"this_property": ["Our DFT code, r²SCAN single point, 2 runs (8 atoms): 6 s (32 k-points) and 13 s (128 k-points) on 4 vCPUs (AMD EPYC).", "Our DFT code, r²SCAN single point with band energies, 3 runs (8 atoms): from 6 s (32 k-points, bands at 10 k-points) to 23 s (32 k-points, bands at 63 k-points) on 4 vCPUs, summing to 42 s.", "Our DFT code, HSE06 single point with band energies (8 atoms, 45 k-points, bands at 1 k-point): 48 s on 16 vCPUs (AMD EPYC).", "Our DFT code, r²SCAN DFPT Γ-point phonons, permittivity and Born charges with their ground state (8 atoms, 54 k-points, 250-point k-mesh for the density and further k-points of its own for the field's response): 3.9 min on 4 vCPUs (AMD EPYC 9R45).", "pydefect, finite-size charge corrections, 12 runs: 2 to 4 s each on 4 vCPUs (AMD EPYC), summing to 36 s.", "Its runs, timed or not, include those on the perfect crystal, and any on an element, but not those behind its hull of competing phases."]}}